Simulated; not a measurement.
{"formula": "V3Se4", "space_group": "C2/m", "property": "dilute substitutional solute", "of": {"solute": "Si"}, "method": {"name": "r²SCAN supercell, relaxed in a fixed cell and corrected for its strain", "program": "dft", "known_error": "In pure non-magnetic metals, plain r²SCAN missed 22 measured heats of solution by 0.13 eV on average and up to 0.5, 32 changes of volume by 0.6 Å³ and up to 3.8, with transition metals' the worst, and 18 bindings with a vacancy by 0.07 eV and up to 0.2, and all three heats at saturation were 0.3 to 0.7 eV too high; no compound was checked; no magnet was checked in this functional."}, "notes": ["One atom of Si took the place of one of V or Se in an antiferromagnetic supercell of 56 atoms that repeats every 9.7 Å, and the atoms were relaxed in the fixed cell. Each of four unlike sites was calculated.", "An element's sites are numbered in the order in which the structure lists them.", "The remaining notes are on the crystal's structure and ground state.", "r²SCAN can give a metal moments that are too large, or that the real one lacks, and can choose the wrong order.", "r²SCAN's large moments on V made several metals' volumes over 5% too large in our tests."], "caution": "Some of these results are doubtful; see the notes after them.", "values": {"replaces": "V", "site": ["V", "4i", 0.2571, 0, 0.2914], "heat_of_solution_from_its_element_eV": 0.3, "chemical_potential_of_the_replaced_atom_for_that_heat_from_its_element_eV": -1.92, "heat_of_solution_at_saturation_eV": 0.81, "change_of_volume_Å3_per_solute_atom": 4.3}, "structure": {"cell": {"a": 13.303, "b": 3.601, "c": 6.352, "beta": 116.88}, "sites": [["V", "2a", 0, 0, 0], ["V", "4i", 0.2571, 0, 0.2914], ["Se", "4i", 0.1146, 0, 0.4479], ["Se", "4i", 0.3647, 0, 0.0257]], "relaxed_in": "r²SCAN", "starting_structure": "a measured one from the Crystallography Open Database"}, "ground_state": {"method": "r²SCAN", "program": "dft", "energy_above_hull_meV_per_atom": 0, "magnetic_order": "antiferromagnetic"}, "notes_on_the_results": {"notes": ["Its heat of solution on V2 is 0.30 eV, counted from Si (space group Fd-3m). That is for the growth of the host that favours the solute most, with a chemical potential, counted from the element at 0 K, of −1.92 eV for V, in equilibrium with solid V₅Se₈ from the Materials Project. The heat would be 0.95 eV on V1, 2.15 eV on Se2 and 2.25 eV on Se1, in the growth that favours each. So those differences needn't be site preferences. The Si prefers the site of V2 to that of Se2 by 2.44 eV where the host is grown poorest in V, and the site of V2 to that of Se2 by 1.07 eV where it is poorest in Se. At saturation the heat on V2 is 0.81 eV, with chemical potentials, counted from the elements at 0 K, of 0.00 eV for Si and −1.41 eV for V, in equilibrium with elemental Si and solid SiSe₂ from the Materials Project. The higher the heat at saturation, the less dissolves.", "With the Si on V2, relaxing moves the nearest atoms: 6 Se by between 0.23 Å inwards and 0.03 Å outwards. The Si ends 0.13 Å off the site, and as nearest neighbours has 6 Se at 2.39 to 2.63 Å. By the cell's stress and the host's bulk modulus, each atom of Si would swell the crystal by 4.3 Å³, or 22% of a mean atom's volume. The Si itself has next to no moment. The cell has a net moment of 1.94 μB.", "On V1 the Si would change the volume by +3.0 Å³, has next to no moment, and has 6 Se at 2.55 Å. On Se2 it would change the volume by −4.6 Å³, has next to no moment, and has 5 V at 2.51 to 2.68 Å. On Se1 it would change the volume by −3.9 Å³, has a moment of 0.16 μB, and has 4 V at 2.44 to 2.63 Å.", "No site between the atoms was calculated. Each cell was relaxed again after the Si had been pushed 0.3 Å off its place, so that no symmetry could hold it. That gained no more than 0.02 eV. A lower form may still have been missed. Zero-point motion and the entropy of vibrations are left out.", "Only the neutral solute was calculated. The host's bands only touch or overlap slightly, so the real crystal may have a gap, and a charged solute may then cost less.", "The remaining notes are on the crystal's structure and ground state.", "Its volume ends 6% larger than in the measured structure from which it began, which is beyond the usual error.", "In its magnetic order, a distortion strains the crystal by up to 1.1% and shifts atoms by up to 0.04 Å, which is averaged out in the structure that is given.", "The ground state's bands, in r²SCAN, touch or overlap only slightly, and that functional can close a real gap."]}, "run_times": {"this_property": ["Choice of a supercell: 2 s on 16 vCPUs (Intel Xeon).", "r²SCAN single point (14 atoms, 600 k-points, spin-polarised): 47 s on 16 vCPUs (AMD EPYC).", "r²SCAN single point, 6 runs (spin-polarised): from 50 s (14 atoms, 600 k-points) to 10 min (56 atoms, 150 k-points) on 16 vCPUs (AMD EPYC), summing to 36 min.", "r²SCAN relaxation in a fixed cell, 12 runs (56 atoms, 18 k-points, spin-polarised): from 83 s (4 steps) to 5.2 min (10 steps) on 16 vCPUs (AMD EPYC), summing to 37 min.", "Together these used 20 vCPU-hours.", "Its runs, timed or not, include those on the perfect crystal, but not any shared ones behind its elements' energies and its competing phases."]}}